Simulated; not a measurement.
{"formula": "Y3IrCu3", "space_group": "C2/m", "property": "relaxed structure and formation energy", "method": {"name": "r²SCAN", "program": "dft", "known_error": "On alloys and other crystals with few anions or none in our tests, it missed measured formation enthalpies by 0.05 eV per atom and volumes by 1.5% on average. Its competing phases and elements may have used any of our builds. Put on one zero, their energies agreed within 0.13 meV per atom in nine of ten, but about one magnetic run in fifty ended in another state."}, "notes": ["The values with spin–orbit coupling rest on a further run, with no atom moved. All the others leave it out.", "The hull is built from a list of measured and predicted phases of these elements, in the same method. Most of those were relaxed by a learned potential and then loosely by DFT, which in a few left the potential's cell as it was.", "In our tests the cohesive energies of 22 transition metals missed by 0.4 eV per atom on average, and a compound carries its elements' errors in proportion.", "The states at the Fermi level are averaged over about 0.1 eV.", "A label such as Y1 counts that element's sites, in the structure's order.", "The formation energy is relative to hcp Y (ferromagnetic in r²SCAN, unlike the real metal; the moments lower that metal by about 40 meV per Y atom), fcc Ir and fcc Cu.", "Our list of phases has no other structure of this formula, so none was compared."], "values": {"formation_energy_eV_per_atom": -0.387, "energy_above_hull_meV_per_atom": 81, "cohesive_energy_eV_per_atom": 4.84, "band_gap_eV": 0.0, "states_at_fermi_level_per_eV_per_atom": 0.59, "unenhanced_sommerfeld_coefficient_mJ_per_K2_per_mol_of_atoms": 1.39, "density_g_per_cm3": 7.59, "volume_Å3_per_atom": 20.31, "magnetic_order": "none", "formation_energy_with_spin_orbit_eV_per_atom": -0.38, "band_gap_with_spin_orbit_eV": 0.0, "states_at_fermi_level_with_spin_orbit_per_eV_per_atom": 0.6, "dimensions_of_bonding": 3, "is_polar": false, "nearest_neighbours_Å": {"Cu–Cu": 2.52, "Ir–Cu": 2.53, "Y–Cu": 2.87, "Y–Ir": 2.87}, "neighbours": {"Y1": "3 Ir (2 at 2.87 and 1 at 2.94 Å), 7 Cu at 2.90 to 3.14 Å and 4 Y (1 at 3.50, 1 at 3.55 and 2 at 3.70 Å) [1 more Ir at 3.59 Å]", "Y2": "7 Cu (2 at 2.87, 1 at 2.92 and 4 at 3.03 Å) and 6 Y (1 at 3.54, 3 at 3.69 and 2 at 3.73 Å)", "Y3": "2 Ir at 2.87 Å, 6 Cu at 2.89 to 3.25 Å and 6 Y at 3.50 to 3.73 Å", "Ir": "4 Cu (2 at 2.53, 1 at 2.55 and 1 at 2.81 Å) and 5 Y (4 at 2.87 and 1 at 2.94 Å)", "Cu1": "3 Ir (2 at 2.53 and 1 at 2.81 Å), 1 Cu at 2.65 Å and 6 Y at 2.90 to 3.25 Å", "Cu2": "2 Cu at 2.52 and 2.56 Å (117° apart) and 7 Y at 2.87 to 3.17 Å", "Cu3": "1 Cu at 2.52 Å, 1 Ir at 2.55 Å (Cu–Cu–Ir 116°) and 7 Y at 2.89 to 3.14 Å"}, "shortest_distances_of_other_pairs_Å": {"Ir–Ir": 3.98}, "lowest_mixture_of_other_formulas": [{"formula": "Y2IrCu", "space_group": "P2_1/m", "share_of_atoms": 0.571, "formation_energy_eV_per_atom": -0.636, "structure_is_from": "Alexandria"}, {"formula": "YCu2", "space_group": "Imma", "share_of_atoms": 0.429, "formation_energy_eV_per_atom": -0.244, "structure_is_from": "the Materials Project"}], "energy_above_that_mixture_meV_per_atom": 81}, "structure": {"cell": {"a": 9.984, "b": 3.98, "c": 14.917, "beta": 106.38}, "sites": [["Y", "4i", 0.0362, 0, 0.3901], ["Y", "4i", 0.1073, 0, 0.9238], ["Y", "4i", 0.2479, 0, 0.2389], ["Ir", "4i", 0.2637, 0, 0.6246], ["Cu", "4i", 0.3625, 0, 0.4657], ["Cu", "4i", 0.3999, 0, 0.9243], ["Cu", "4i", 0.4668, 0, 0.7735]], "relaxed_in": "r²SCAN", "before_relaxation": {"source": "a calculated one from the Alexandria database", "space_group": "C2/m", "cell": {"a": 10.089, "b": 3.982, "c": 15.006, "beta": 106.14}, "sites": [["Y", "4i", 0.0319, 0, 0.3885], ["Y", "4i", 0.1084, 0, 0.9244], ["Y", "4i", 0.2453, 0, 0.2375], ["Ir", "4i", 0.2666, 0, 0.6265], ["Cu", "4i", 0.36, 0, 0.467], ["Cu", "4i", 0.3988, 0, 0.9245], ["Cu", "4i", 0.4712, 0, 0.7743]]}}, "notes_on_the_results": {"notes": ["DFT reaches this structure both by itself and after a learned potential has taken the relaxation's first steps. No distortion of lower symmetry was looked for, except any that an order of spins or orbitals brings, so the crystal may be unstable against one.", "No lower state came from starting with parallel or opposed spins."]}, "run_times": {"relaxation_and_ground_state": ["The learned potential PET-MAD, first guess at the structure, which DFT may not use (14 atoms): 15 s on 4 vCPUs (AMD EPYC).", "r²SCAN single point, 4 runs (14 atoms): from 25 s (120 k-points, light settings) to 54 s (36 k-points, spin-polarised) on 4 vCPUs (Intel Xeon), summing to 2.3 min.", "r²SCAN single point, 9 runs: from 8 s (14 atoms, 120 k-points, spin-polarised, light settings) to 78 s (28 atoms, 60 k-points, spin-polarised, light settings) on 16 vCPUs, summing to 4.0 min.", "r²SCAN relaxation, 2 runs (14 atoms): 16 s (60 k-points, 4 steps) and 26 s (144 k-points, 6 steps) on 16 vCPUs (Intel Xeon).", "r²SCAN single point with band energies (14 atoms, 192 k-points, bands at 253 k-points): 52 s on 16 vCPUs (Intel Xeon).", "r²SCAN single point with density of states (14 atoms, 100 k-points, 800-point k-mesh for the density of states): 37 s on 16 vCPUs (Intel Xeon).", "r²SCAN+SOC single point with density of states (14 atoms, 100 k-points, 800-point k-mesh for the density of states): 1.8 min on 16 vCPUs (Intel Xeon).", "Together these used 2.3 vCPU-hours."]}}